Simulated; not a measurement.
{"film": "amorphous InGaZnO₄ (cooled at 3 K/ps)", "defect": "one H in an oxygen vacancy", "method": "Plane-wave PAW DFT in VASP 6.6.1, with the potentials In_d, Ga_d_GW, Zn, O and H, at 450 eV, in a periodic amorphous cell of about 72 metal atoms, made self-consistent at the one k-point (¼, ¼, ¼). Each run begins with a rough one in PBEsol, which in a charged cell gives a BRMIX warning, as it starts from neutral atoms. Every run is a single point at a structure that r²SCAN relaxed in our DFT code, in a cell that a learned potential had quenched. A defect's structure is a minimum from a search about one site. It needn't be the lowest there, nor its charge the stable one. The cell has one defect for about 100 O, and a uniform background cancels any charge. Its O are matched to the perfect film's by the least movement, which also names any vacant site, and a distance from the defect is from the nearest of that site and its H. r²SCAN and LAK are meta-GGAs, and HSE06 is a screened hybrid. A quadrupole coupling, as NMR sees it, is C_Q = eQV_zz/h, where V_zz is the largest principal value in size of the electric field gradient at the nucleus, with the atoms at rest and no spin. η is that tensor's asymmetry, from 0 to 1, and near 1 the sign of C_Q means little. Q is 2.85783 for ²H, −25.58 for ¹⁷O, 772 for ¹¹⁵In, 107 for ⁷¹Ga and 122 for ⁶⁷Zn, in mb (Pyykkö, Mol. Phys. 116, 1328, 2018), the last good to 8%. The cores are frozen, so their polarisation is left out. The atoms described are any H, any hydroxyl's O, the nearest metal to any H on metal and, where electrons are trapped, the nearby metal or pair of metals whose spheres gain most s electrons in r²SCAN. Beside an H, those must also match the metals that hold the electrons in our DFT code. If that leaves no O or no metal, the most changed one is added, which is that within 4 Å whose 1s level the defect moves most, up or down. In, Ga and Zn count as bonded to O within 2.65, 2.35 and 2.5 Å, and to H within 2.45, 2.2 and 2.25, and H to O within 1.3.", "film's_making": "The film is modelled by 8 cubic, periodic and stoichiometric cells of 168 atoms, with no surface and no hydrogen of their own. A learned potential cooled each from a melt, at 3 K/ps from 1,900 to 700 K, at no pressure. r²SCAN relaxed the cells to zero pressure, though a cube keeps a shear stress of about 1 GPa, and aged them: it put a vacancy (neutral, and +2) or a proton at each O, or a hydride beside each metal atom, relaxed, undid that and relaxed again, and kept any form that was over 0.04 eV lower with no O–O or metal–metal bond. A wider search can still find lower ones. A sputtered or ALD film isn't made so, and its structure may differ.", "known_errors": "Against PySCF's r²SCAN with all electrons in 11 small molecules, the gradients at In, Ga and Zn were on average 10 to 12% too small with the usual potentials, and 2 to 4% with semicore ones, which free the next s and p shells. With either they were about 4% too small at O, and 3% too large at H. In four cells of amorphous InGaZnO₄, semicore potentials raised In's by 10%, Ga's by 9% and Zn's by 4%. No value here is corrected for that. In five defects' cells with the usual potentials, a cutoff of 600 eV or four k-points moved an element's in r²SCAN by under 1% on average. No larger cell was tried, and no second code has repeated a film.", "lab_check": "Against seven measured couplings of Zn, Ga and O in crystalline oxides and hydroxides, r²SCAN's median miss was 20%, which misses our bar of 15%, LAK's 20% and HSE06's 18%. r²SCAN's were 20 to 26% too small at three Ga, 43% at the one Zn, and up to 17% too large at three O. With semicore potentials, which we tried afterwards, its median miss was 18%. We found none at In or H, or in a film.", "series": "Quadrupole couplings: single H atoms in oxygen vacancies in amorphous InGaZnO₄ (cooled at 3 K/ps)", "cell": {"name": "cell 2, site 90", "atoms_with_no_defect": "In24 Ga24 Zn24 O96", "side_Å": 12.95, "film's_density_g/cm³": 5.88}, "charge": "−1", "hydrogen_is": "H on metal", "metals_about_the_vacant_site_in_the_perfect_film": "Ga2Zn", "atoms_within_4_Å_of_the_defect_or_described_below,_by_their_numbers_in_this_cell,_xyz_in_Å": "the vacant site: -1.38 1.90 -0.39; H 167: 0.00 0.00 0.00; Zn 53: -0.88 2.07 -1.71; Ga 35: -2.52 1.09 -0.09; Zn 51: -0.93 -1.45 0.22; In 7: 1.64 -0.32 0.78; Ga 37: -0.07 2.73 0.94; O 79: 0.71 2.75 -0.69; O 164: 0.14 -1.98 -1.39; O 116: -2.09 -0.20 1.36; O 77: 0.89 1.35 1.94; O 76: -1.47 2.51 2.19; O 135: 2.42 0.62 -0.92; O 118: 0.63 -1.98 1.72; O 120: -3.92 2.02 0.78; O 134: -1.06 3.85 -2.57; O 136: -3.44 -0.26 -1.03; In 21: -0.87 0.57 3.02; Zn 69: -0.27 -1.18 -3.06; O 117: -0.10 1.00 -3.31; O 103: -1.25 5.19 0.26; Ga 34: 2.77 -0.58 -2.22; O 99: -3.27 1.36 -3.44; Zn 57: -3.49 2.79 2.46; O 159: -1.96 -3.09 -0.09; In 6: -2.27 5.33 -1.71; O 75: 0.75 4.18 1.85; Ga 47: 1.87 3.73 -1.70; O 132: 3.67 -0.54 1.48", "about_this_form": ["A wider search in r²SCAN has since found a lower form at this site and charge.", "In r²SCAN this form's highest filled level lies over the conduction edge or within 0.3 eV of it, so in a larger cell the band may take its electrons.", "The perfect film here is a lower form of the cell, to which the search for this defect led.", "Its H is bonded as at charge +1, and metals nearby trap the two further electrons. Except in Ga-rich films with no In, such forms nearly always lie over their site's form at +1 in HSE06, even with the Fermi level at the conduction edge."], "nuclei": [{"nucleus": "²H of atom 167", "is": "an H on metal", "neighbours_(and_how_many_O_each_metal_has)": "Zn at 1.74 Å (4 O), In at 1.85 Å (4 O); nearest O at 2.42 and 2.50 Å", "C_Q_MHz": {"r²SCAN": 0.039, "LAK": 0.04, "HSE06": 0.04}, "η": {"r²SCAN": 0.91, "LAK": 0.91, "HSE06": 0.92}}, {"nucleus": "¹⁷O of atom 164", "is": "the most changed O within 4 Å", "neighbours_(and_how_many_O_each_metal_has)": "Zn at 1.90 Å (5 O), Zn at 2.00 Å (4 O), In at 2.13 Å (5 O)", "from_the_defect_Å": 2.42, "in_the_perfect_film": "Zn at 1.94 Å (4 O), Zn at 1.95 Å (5 O), In at 2.32 Å (5 O)", "moved_from_there_Å": 0.32, "in_the_perfect_film_in_r²SCAN": {"C_Q_MHz": 2.11, "η": 0.9}, "C_Q_MHz": {"r²SCAN": -2.47, "LAK": -2.4, "HSE06": -2.55}, "η": {"r²SCAN": 0.14, "LAK": 0.07, "HSE06": 0.24}}, {"nucleus": "⁶⁷Zn of atom 51", "is": "the nearest metal to an H on metal", "neighbours": "O at 1.96, 2.00, 2.06 and 2.22 Å; H at 1.74 Å; nearest metal In at 2.86 Å", "from_the_defect_Å": 1.74, "in_the_perfect_film": "O at 1.93, 1.94, 1.94 and 2.13 Å; nearest metal In at 2.98 Å", "moved_from_there_Å": 0.21, "in_the_perfect_film_in_r²SCAN": {"C_Q_MHz": 24.3, "η": 0.75}, "C_Q_MHz": {"r²SCAN": 31.7, "LAK": 32.9, "HSE06": 32.8}, "η": {"r²SCAN": 0.14, "LAK": 0.15, "HSE06": 0.15}}, {"nucleus": "⁷¹Ga of atom 35", "is": "a metal with a share of the trapped electrons", "neighbours": "O at 1.89, 1.89 and 1.99 Å; nearest metal Zn at 2.50 Å", "from_the_defect_Å": 1.43, "in_the_perfect_film": "O at 1.80, 1.83, 1.83 and 1.89 Å; nearest metal Zn at 2.97 Å", "moved_from_there_Å": 0.42, "s_electrons_gained_in_r²SCAN": 0.1, "in_the_perfect_film_in_r²SCAN": {"C_Q_MHz": 16.1, "η": 0.43}, "C_Q_MHz": {"r²SCAN": -23.8, "LAK": -25.1, "HSE06": -24.9}, "η": {"r²SCAN": 0.74, "LAK": 0.7, "HSE06": 0.73}}, {"nucleus": "⁶⁷Zn of atom 53", "is": "a metal with a share of the trapped electrons", "neighbours": "O at 1.98, 2.01 and 2.08 Å; nearest metal Ga at 2.50 Å", "from_the_defect_Å": 1.42, "in_the_perfect_film": "O at 1.91, 1.93, 1.94 and 2.02 Å; nearest metal Ga at 2.84 Å", "moved_from_there_Å": 0.59, "s_electrons_gained_in_r²SCAN": 0.05, "in_the_perfect_film_in_r²SCAN": {"C_Q_MHz": 18.8, "η": 0.62}, "C_Q_MHz": {"r²SCAN": -13.3, "LAK": -14.2, "HSE06": -14.5}, "η": {"r²SCAN": 0.22, "LAK": 0.21, "HSE06": 0.22}}], "other_atoms_within_4_Å": {"columns": "the atom (and its neighbours), its distance from the defect in Å, C_Q in MHz in the perfect film in r²SCAN, the same here in r²SCAN, LAK and HSE06, and η here in r²SCAN", "rows": ["In 7 (4 O and 1 H, was 4 O) 1.85 -322 303 302 321 0.41", "Ga 37 (4 O, was 5 O) 2.05 22.3 -26.3 -26.7 -27.7 0.48", "O 79 (Ga2Zn) 2.28 -5.18 -6.37 -6.12 -6.55 0.78", "O 116 (InGaZn2) 2.50 1.04 1.96 1.82 2.07 0.53", "O 77 (In3Ga) 2.53 -2.13 -1.57 -1.54 -1.63 0.87", "O 76 (InGaZn2) 2.65 2.21 -3.54 -3.47 -3.56 0.56", "O 135 (InGaZn) 2.66 5.32 5.32 5.07 5.45 0.78", "O 118 (In2GaZn) 2.70 -3.07 2.51 2.39 2.66 0.67", "O 120 (InGaZn) 2.80 5.52 5.50 5.06 5.72 0.03", "O 134 (In2Zn) 2.94 5.54 5.99 5.59 6.21 0.32", "O 136 (InGaZn) 3.05 3.45 3.38 3.08 3.57 0.62", "In 21 (6 O) 3.19 -149 -127 -125 -134 0.49", "Zn 69 (5 O) 3.29 -28.1 -32.8 -33.1 -34.5 0.40", "O 117 (GaZn3) 3.31 -2.30 -2.78 -2.67 -2.86 0.52", "O 103 (In2Ga) 3.35 3.90 3.46 3.23 3.64 0.34", "Ga 34 (4 O) 3.60 27.5 30.2 30.2 31.2 0.30", "O 99 (InGa2) 3.63 5.08 5.25 4.97 5.44 0.45", "Zn 57 (4 O) 3.65 26.3 27.6 28.1 28.1 0.82", "O 159 (InGaZn) 3.66 4.17 4.55 4.17 4.75 0.63", "In 6 (5 O) 3.78 120 -138 -135 -145 0.75", "O 75 (In2GaZn) 3.85 2.12 1.75 1.55 1.93 0.79", "Ga 47 (4 O) 3.95 -8.1 -8.9 -8.9 -9.3 0.37", "O 132 (In3Zn) 3.99 1.95 1.89 1.79 1.94 0.52"]}, "run_times": ["r²SCAN ground state, with core levels and field gradients, in VASP, 2 runs (168 atoms): 555 to 671 s each on 16 vCPUs (Intel Xeon).", "LAK ground state, with core levels and field gradients, in VASP (168 atoms): 841 s on 16 vCPUs (AMD EPYC).", "HSE06 ground state, with core levels and field gradients, in VASP (168 atoms): 2,732 s on 16 vCPUs (AMD EPYC)."]}